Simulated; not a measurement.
{"formula": "ZrS2", "space_group": "P-3m1", "property": "band gap under pressure", "method": {"name": "r²SCAN+rVV10, from cells of slightly less and more volume with the shape and atoms relaxed, at 0 K", "program": "dft", "known_error": "In our tests of r²SCAN on nine mostly stiff crystals without moments, the gap's dE/d ln V was on average 1.0 eV from the measured one and its dE/dP 7 meV per GPa, though a soft crystal's error per GPa can be many times that."}, "notes": ["Its molecules, chains or layers are only weakly bound to one another, so the modulus, and any slope per GPa, is rough.", "The remaining notes are on the crystal's structure and ground state.", "A crystal with this formula and space group has been made, but this one began from another, predicted structure, and needn't have the same arrangement of atoms.", "The gap in r²SCAN+rVV10 is typically 20 to 30% too narrow, by our tests."], "structure": {"cell": {"a": 3.674, "c": 5.862}, "sites": [["Zr", "1a", 0, 0, 0], ["S", "2d", "1/3", "2/3", 0.2461]], "relaxed_in": "r²SCAN+rVV10", "starting_structure": "a guess, made by putting other elements into another crystal's structure, and relaxing or resizing it with learned potentials"}, "values": {"gap_slope_with_pressure_meV_per_GPa": -141, "gap_slope_with_log_volume_eV": 4.11, "least_direct_gap_slope_with_log_volume_eV": 3.51, "hydrostatic_bulk_modulus_GPa": 29.1}, "measured": ["Measured: bulk modulus 32.7 GPa (powder, synchrotron XRD without pressure medium)."], "ground_state": {"method": "r²SCAN+rVV10", "program": "dft", "energy_above_hull_meV_per_atom": 0, "band_gap_eV": 1.16, "magnetic_order": "none"}, "notes_on_the_results": {"notes": ["With 2% less and more volume (steps of 0.02 in ln V), and the shape and atoms relaxed, the pressure changes by +0.64 and −0.52 GPa, which is a bulk modulus of 29.1 GPa. Each 1% of volume changes a by 0.13% and c by 0.74%.", "The r²SCAN+rVV10 gap changes by −85 meV when squeezed and by +80 meV when stretched, so dE/d ln V is 4.11 eV and dE/dP is −140.9 meV per GPa.", "The least direct gap changes by −71 meV when squeezed and by +69 meV when stretched, so its dE/d ln V is 3.51 eV and its dE/dP is −120.5 meV per GPa.", "The remaining notes are on the crystal's structure and ground state.", "The crystal's relaxation began in space group P-3m1 with 9 atoms in the primitive cell, and ended within 0.03 Å of a smaller cell in that group."]}, "run_times": {"this_property": ["r²SCAN+rVV10 relaxation in a fixed cell, 5 runs (3 atoms, 700 k-points): from 5 s (1 step) to 9 s (3 steps) on 4 vCPUs (AMD EPYC), summing to 34 s.", "r²SCAN+rVV10 single point with band energies, 3 runs (3 atoms): from 4 s (196 k-points, bands at 65 k-points) to 4 s (144 k-points, bands at 41 k-points) on 4 vCPUs (AMD EPYC), summing to 12 s.", "Together these used 3.1 vCPU-minutes."]}}